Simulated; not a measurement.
{"formula": "CaMg2MnSe4", "space_group": "I4/mmm", "property": "effective masses", "method": {"name": "r²SCAN without spin–orbit coupling or phonons, as the bare bands' conductivity masses, averaged over each edge's carriers at 300 K", "program": "The DFT code and BoltzTraP2 26.3.1", "known_error": "We have no test on magnets, whose masses depend strongly on the functional."}, "notes": ["A carrier's mass is the harmonic mean over directions.", "The distance to the next band is the least at one k-point, among the states within 0.1 eV of the edge.", "The moments are held in their order, which a real crystal may have lost at 300 K. Another order, even of nearly the same energy, can halve or double a heavy mass.", "The remaining notes are on the crystal's structure and ground state.", "r²SCAN can choose the wrong magnetic order, or give one to a crystal that really has none."], "caution": "The crystal's structure or ground state is in some doubt; see the notes after the results.", "values": {"electron_mass_mₑ": 0.31, "electron_masses_by_direction_mₑ": {"in the ab plane": 0.34, "along c": 0.26}, "electron_density_of_states_mass_mₑ": 0.31, "effective_density_of_conduction_states_at_300_K_per_cm3": 4.3e+18, "distance_to_the_next_conduction_band_of_its_spin_eV": 0.55, "hole_mass_mₑ": 1.1, "hole_masses_by_direction_mₑ": {"in the ab plane": 2.7, "along c": 0.51}, "hole_density_of_states_mass_mₑ": 3.4, "effective_density_of_valence_states_at_300_K_per_cm3": 1.6e+20, "distance_to_the_next_valence_band_of_its_spin_eV": 0.16}, "structure": {"cell": {"a": 5.63, "c": 11.053}, "sites": [["Ca", "2a", 0, 0, 0], ["Mg", "4d", 0, 0.5, 0.25], ["Mn", "2b", 0, 0, 0.5], ["Se", "4c", 0, 0.5, 0], ["Se", "4e", 0, 0, 0.2623]], "relaxed_in": "r²SCAN", "starting_structure": "a calculated one from the Alexandria database"}, "ground_state": {"method": "r²SCAN", "program": "dft", "energy_above_hull_meV_per_atom": 56, "magnetic_order": "antiferromagnetic"}, "notes_on_the_results": {"notes": ["The magnetic cell is twice as large as the crystal's primitive cell. That folds the bands, so the next band can be the same one, brought from another wavevector.", "The remaining notes are on the crystal's structure and ground state.", "Without a U, the gap in r²SCAN of a compound with moments on an open d shell can be several times too narrow."]}, "run_times": {"this_property": ["r²SCAN single point with band energies, 6 runs (16 atoms, 128 k-points, spin-polarised): from 20 s (bands at 36 k-points) to 65 s (bands at 320 k-points) on 16 vCPUs (AMD EPYC), summing to 4.4 min.", "BoltzTraP2, band interpolation and Boltzmann transport (16 atoms, 6 bands, 585 irreducible k-points): 16 s on 4 vCPUs (AMD EPYC).", "Together these used 72 vCPU-minutes."]}}